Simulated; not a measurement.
{"formula": "Mg30CoVO32", "space_group": "P4/mmm", "property": "magnetic ground state among collinear orders", "method": {"name": "r²SCAN+U (U = 2.3 eV on Co and 1 eV on V)", "program": "dft", "known_error": "On oxides and halides with a U in our tests, it told rightly whether a magnet has a net moment or is an antiferromagnet in 158 of 184, missed measured ordered moments by 0.3 μB on average, and gave an order to 10 of 11 that really have none. Its competing phases and elements may have used any of our builds. Put on one zero, their energies agreed within 0.13 meV per atom in nine of ten, but about one magnetic run in fifty ended in another state."}, "notes": ["The moments are spins alone, and a site's is that within a sphere whose radius is about 0.4 of its atom's shortest bond.", "A label such as O1 counts that element's sites, in the structure's order.", "In our tests on oxides, the gap in r²SCAN with a U missed measured ones by 0.5 eV on average, and was about as often too wide as too narrow."], "caution": "Some of these results are doubtful; see the notes after them.", "structure": {"cell": {"a": 8.423, "c": 8.423}, "sites": [["Mg", "1a", 0, 0, 0], ["Mg", "1c", 0.5, 0.5, 0], ["Mg", "2e", 0, 0.5, 0.5], ["Mg", "2f", 0, 0.5, 0], ["Mg", "4j", 0.2499, 0.2499, 0], ["Mg", "4k", 0.2495, 0.2495, 0.5], ["Mg", "8s", 0.2499, 0, 0.2501], ["Mg", "8t", 0.2495, 0.5, 0.2496], ["Co", "1b", 0, 0, 0.5], ["V", "1d", 0.5, 0.5, 0.5], ["O", "2g", 0, 0, 0.2469], ["O", "2h", 0.5, 0.5, 0.2455], ["O", "4i", 0, 0.5, 0.2494], ["O", "4l", 0.25, 0, 0], ["O", "4m", 0.2524, 0, 0.5], ["O", "4n", 0.2496, 0.5, 0], ["O", "4o", 0.2456, 0.5, 0.5], ["O", "8r", 0.25, 0.25, 0.2504]], "relaxed_in": "r²SCAN+U (U = 2.3 eV on Co and 1 eV on V)", "starting_structure": "a calculated one from the Materials Project"}, "values": {"magnetic_order": "ferrimagnetic", "kind_of_order_is_decided_in_this_method": true, "net_moment_μB_per_formula_unit": 0.0, "site_moments_μB": {"Co": 2.61, "V": -2.23, "O1": 0.04, "O5": 0.04}, "list_of_orders": [{"order": "spins opposed in all of the Co–V pairs at 5.96 Å and all of the Co–Co pairs at 8.42 Å", "energy_meV_per_magnetic_atom": -0.5}, {"order": "the ground state's order (spins opposed in all of the Co–V pairs at 5.96 Å and none of the Co–Co pairs at 8.42 Å)", "energy_meV_per_magnetic_atom": -0.5}, {"order": "spins opposed in half of the Co–V pairs at 5.96 Å and all of the Co–Co pairs at 8.42 Å", "energy_meV_per_magnetic_atom": -0.3}, {"order": "parallel spins", "energy_meV_per_magnetic_atom": 0}]}, "ground_state": {"method": "r²SCAN+U", "program": "dft", "energy_above_hull_meV_per_atom": 18}, "notes_on_the_results": {"notes": ["By their coarse meshes of k-points, the list's energies can be several meV off.", "The lowest orders that were compared lie within 1 meV per magnetic atom of each other, so in this method the crystal would order only below about 10 K, if at all, unless other pairs of spins couple more strongly.", "The lowest calculated mixture of competing phases rests on the fitted energy of Co, with which that metal's compounds are usually off by 0.1 eV for each of its atoms, and seldom by over 0.3. Alloys and other metal-rich compounds of Co are left out in r²SCAN+U, and one of them might lower the mixture.", "Spins are opposed in all of the Co–V pairs at 5.96 Å and in none of the Co–Co pairs at 8.42 Å.", "This is the lowest state found from seven collinear starts. The list's distances and energies, per Co or V atom, are from rougher runs with fewer k-points, on the structure relaxed from parallel spins. With the full k-points, and relaxed only where that promised a gain, this state lies 0.5 meV per Co or V atom below parallel spins. Relaxing this order promised next to no gain, so its structure is the one to which the parallel start relaxed. The list leaves out further states, from −0.2 up.", "The electrons with a U may settle in several states, and this is the lowest that a search found in this cell. The orbitals with a U have less symmetry than the starting structure, and the atoms were free to follow. A run that starts from free atoms' orbitals, with high parallel spins, ends instead in a metal. That lies 14 meV per atom above the lowest state that a search of the orbitals finds, with both on a starting guess that a learned potential had relaxed and DFT hadn't."]}}